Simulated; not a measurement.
{"formula": "Fr2PuI6", "space_group": "Fm-3m", "property": "effective masses", "method": {"name": "r²SCAN+rVV10 without spin–orbit coupling or phonons, as the bare bands' conductivity masses, averaged over each edge's carriers at 300 K", "program": "The DFT code and BoltzTraP2 26.3.1"}, "notes": ["The distance to the next band is the least at one k-point, among the states within 0.1 eV of the edge.", "The masses are averaged over magnetic domains.", "The moments are held in their order, which a real crystal may have lost at 300 K. Another order, even of nearly the same energy, can halve or double a heavy mass.", "In reality an actinide's 5f bands are much changed by spin–orbit coupling and by correlation, which are left out, so the figures for any edge that is made of them are only a rough guide.", "The remaining notes are on the crystal's structure and ground state.", "Nearly all the compounds of Fr from which the hull is built are copies of like elements' compounds, so a missing competing phase is likelier than usual.", "A partly filled 5f shell has several states in r²SCAN, and a calculation can end in one that is up to 0.1 eV per atom above the lowest, with another gap and another ranking of the magnetic orders.", "r²SCAN puts the filled 5f levels of plutonium too high and the empty ones too low, so the real gap may be much wider than r²SCAN's, as it was by 1.5 to 2 eV in our tests of three dioxides.", "r²SCAN+rVV10 can choose the wrong magnetic order, or give one to a crystal that really has none."], "caution": "Some of these results are doubtful; see the notes after them.", "values": {"electron_mass_mₑ": 4.0, "electron_density_of_states_mass_mₑ": 5.8, "effective_density_of_conduction_states_at_300_K_per_cm3": 3.5e+20, "distance_to_the_next_conduction_band_of_its_spin_eV": 0.0, "hole_mass_mₑ": 11, "hole_density_of_states_mass_mₑ": 9.1, "effective_density_of_valence_states_at_300_K_per_cm3": 6.9e+20, "distance_to_the_next_valence_band_of_its_spin_eV": 0.0}, "structure": {"cell": {"a": 11.83}, "sites": [["Fr", "8c", 0.25, 0.25, 0.25], ["Pu", "4a", 0, 0, 0], ["I", "24e", 0.2524, 0, 0]], "relaxed_in": "r²SCAN+rVV10", "starting_structure": "a guess, made by putting other elements into another crystal's structure, with its cell estimated from like compounds, by learned potentials and a fit to DFT's volumes"}, "ground_state": {"method": "r²SCAN+rVV10", "program": "dft", "energy_above_hull_meV_per_atom": 0, "magnetic_order": "antiferromagnetic"}, "notes_on_the_results": {"notes": ["The gap of these bands, 0.61 eV, is well under HSE06's, 1.27, so their edges may be other states than the real ones, or have other shapes.", "The magnetic cell is twice as large as the crystal's primitive cell. That folds the bands, so the next band can be the same one, brought from another wavevector.", "The remaining notes are on the crystal's structure and ground state.", "The ground state's moments on plutonium are the spins alone, without the orbital moments that spin–orbit coupling brings. The real moments on plutonium, and their order, may be quite different, or they may vanish.", "In its magnetic order, a distortion strains the crystal by up to 0.7%, which is averaged out in the structure that is given.", "The ground state's band edges weren't searched for again with spin–orbit coupling, so its gap with that may be too wide."], "on_the_method": {"known_error": "We have no test on magnets or on bands as narrow as its electrons' and holes', whose masses depend strongly on the functional, and whose real carriers often hop as small polarons."}}, "run_times": {"this_property": ["r²SCAN+rVV10 single point with band energies, 6 runs (18 atoms, 49 k-points, spin-polarised): from 85 s (bands at 21 k-points) to 13 min (bands at 320 k-points) on 16 vCPUs (Intel Xeon), summing to 37 min.", "BoltzTraP2, band interpolation and Boltzmann transport (18 atoms, 28 bands, 332 irreducible k-points): 7 s on 4 vCPUs (AMD EPYC).", "Together these used 9.9 vCPU-hours."]}}